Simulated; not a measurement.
{"material": "amorphous Si₃N₄ on AlGaAs₂", "family": "amorphous insulators on silicon, germanium and other cubic channels", "design": {"channel": "AlGaAs2", "host": "Si", "guest": null, "share": 0.1, "nitrogen": 1}, "what": "one periodic stack of amorphous Si₃N₄ and AlGaAs₂(001), with two interfaces", "formula": "Al24Ga24As40N108Si75", "method": "A stack is periodic, with two abrupt interfaces on AlGaAs₂(001), and has no native oxide, interlayer, hydrogen or fixed charge. Both of the channel's faces end in Al and Ga. The insulator has just enough extra anions to take the electrons of the faces' cut bonds. The channel is an unstrained, ordered cell of eight atoms, and not a random alloy. The insulator was melted and quenched between the faces by the learned potential PET-MAD, with every mass set to 25 u, under restraints that keep the channel whole, its back bonds free of anions, the anions apart and the film unpolarised. Then r²SCAN relaxed it for up to about eight steps at one k-point, with the channel's inner planes held, and lined up the two sides by the potentials at their atoms. The insulator's edges are medians over 4 cells of the glass alone, which PET-MAD quenched and r²SCAN relaxed. They are from PBE0 with 1/ε∞ of exact exchange, in one snapshot of PET-MAD's zero-point and 300 K vibrations. The channel's edges are HSE06's at r²SCAN's lattice, with the valence edge raised as spin–orbit coupling raises r²SCAN's. The code is our DFT code, but for the channel's lattice and spin–orbit shift and the glass's ε∞, which are VASP's.", "check_against_measurements": {"summary": "This method failed its check, against internal photoemission from one group on 12 channels and photoemission from seven groups on silicon. Between channels, a change in the insulator's conduction edge over the channel's valence edge was 0.68 eV off (root mean square), where 0.5 was allowed and predicting no change gives 0.70. A change of insulator was 0.69 eV off for electrons, against 0.64, and 0.87 for holes, against 0.92. Without silica, both were about twice as far off as predicting no change. Against internal photoemission, the conduction edges of insulators other than silica lay 0.5 eV too low on silicon, on average, and 0.5 eV too high on germanium. Barriers for holes were 0.7 eV too high on average, and Al₂O₃'s and HfO₂'s on silicon 0.9 to 2.3 eV too high. Nine of the alloy channels weren't compared, SiGe among them. The channel's gap, which the barrier for electrons subtracts, is unchecked, as are the density, the permittivity and the bonds.", "properties": {}}, "caveats": ["The potential feels no long-range field, and it sets where the ions near the interface end up, and so the interface's dipole. Melting eight pairs again in r²SCAN moved their mean barriers by up to 0.7 eV, and the standard errors leave that out.", "A stack has a gap if r²SCAN gives it over 0.3 eV at its one k-point. The others are averaged in, and the mean is unsound if they are the majority.", "By our own rule, a cell is partly crystallised if its cations' strongest Bragg peak is over half a perfect crystal's. Glassy ones have 0.15 to 0.4 of it, and some lie between.", "The hybrid's gaps of these glasses can miss those of real films by about 2 eV either way. Silica's is 9.9 eV against a measured 8.9 (Afanas'ev and Stesmans, 2000)."], "this_stack": {"electron_barrier_ev": null, "hole_barrier_ev": null, "r2scan_gap_at_one_k_point_ev": 0.012}, "mean_of_all_stacks": {"electron_barrier_ev": null, "hole_barrier_ev": null, "percent_with_a_gap": 30.0}, "partly_crystallised": false, "strongest_bragg_peak_of_the_cations": 0.183, "mean_atom_of_the_channel_faces": {"bonds_to_insulator_anions": 1.625, "bonds_to_insulator_cations": 0.375, "bonds_along_the_face": 0.125, "share_with_under_four_bonds": 0.312}, "largest_force_left_ev_angstrom": 0.049, "quench_ps": 13.8, "structure_from_learned_potential": {"lattice_angstrom": [[11.347, 0.0, 0.0], [0.0, 11.347, 0.0], [0.0, 0.0, 33.641]], "sites_fractional": [["Al", 0.0372, 0.9942, 0.4203], ["Ga", 0.2184, 0.2189, 0.4074], ["Al", 0.0155, 0.5354, 0.4094], ["Ga", 0.2929, 0.7883, 0.4154], ["Al", 0.4813, 0.0011, 0.4253], ["Ga", 0.7526, 0.2246, 0.4174], ["Al", 0.506, 0.5016, 0.4441], ["Ga", 0.7237, 0.7488, 0.436], ["As", 0.1214, 0.3796, 0.3752], ["As", 0.3861, 0.1319, 0.3767], ["As", 0.1325, 0.8624, 0.3755], ["As", 0.3895, 0.6149, 0.387], ["As", 0.6261, 0.3777, 0.385], ["As", 0.8886, 0.1089, 0.3798], ["As", 0.6172, 0.8744, 0.3853], ["As", 0.855, 0.6398, 0.3806], ["Al", 0.9951, 0.2465, 0.3358], ["Ga", 0.2534, 0.0003, 0.3359], ["Al", 0.993, 0.7447, 0.3366], ["Ga", 0.2582, 0.5064, 0.3379], ["Al", 0.511, 0.2602, 0.3371], ["Ga", 0.7463, 0.9946, 0.3392], ["Al", 0.5006, 0.7475, 0.3397], ["Ga", 0.7468, 0.4978, 0.3387], ["As", 0.1246, 0.125, 0.2951], ["As", 0.3754, 0.375, 0.2951], ["As", 0.1246, 0.625, 0.2951], ["As", 0.3754, 0.875, 0.2951], ["As", 0.6246, 0.125, 0.2951], ["As", 0.8754, 0.375, 0.2951], ["As", 0.6246, 0.625, 0.2951], ["As", 0.8754, 0.875, 0.2951], ["Al", 0.0, 0.0, 0.253], ["Ga", 0.25, 0.25, 0.253], ["Al", 0.0, 0.5, 0.253], ["Ga", 0.25, 0.75, 0.253], ["Al", 0.5, 0.0, 0.253], ["Ga", 0.75, 0.25, 0.253], ["Al", 0.5, 0.5, 0.253], ["Ga", 0.75, 0.75, 0.253], ["As", 0.1246, 0.375, 0.2108], ["As", 0.3754, 0.125, 0.2108], ["As", 0.1246, 0.875, 0.2108], ["As", 0.3754, 0.625, 0.2108], ["As", 0.6246, 0.375, 0.2108], ["As", 0.8754, 0.125, 0.2108], ["As", 0.6246, 0.875, 0.2108], ["As", 0.8754, 0.625, 0.2108], ["Al", 0.0, 0.25, 0.1687], ["Ga", 0.25, 0.0, 0.1687], ["Al", 0.0, 0.75, 0.1687], ["Ga", 0.25, 0.5, 0.1687], ["Al", 0.5, 0.25, 0.1687], ["Ga", 0.75, 0.0, 0.1687], ["Al", 0.5, 0.75, 0.1687], ["Ga", 0.75, 0.5, 0.1687], ["As", 0.1246, 0.125, 0.1265], ["As", 0.3754, 0.375, 0.1265], ["As", 0.1246, 0.625, 0.1265], ["As", 0.3754, 0.875, 0.1265], ["As", 0.6246, 0.125, 0.1265], ["As", 0.8754, 0.375, 0.1265], ["As", 0.6246, 0.625, 0.1265], ["As", 0.8754, 0.875, 0.1265], ["Al", 0.0064, 0.994, 0.081], ["Ga", 0.2562, 0.2495, 0.08], ["Al", 0.0031, 0.5003, 0.0835], ["Ga", 0.2515, 0.7521, 0.0801], ["Al", 0.5006, 0.9985, 0.0837], ["Ga", 0.753, 0.2469, 0.0866], ["Al", 0.4925, 0.5078, 0.0836], ["Ga", 0.753, 0.7513, 0.0827], ["As", 0.139, 0.394, 0.0393], ["As", 0.3912, 0.1231, 0.0365], ["As", 0.1313, 0.8688, 0.0338], ["As", 0.3796, 0.6296, 0.0345], ["As", 0.626, 0.3787, 0.0482], ["As", 0.881, 0.1325, 0.0453], ["As", 0.6391, 0.8904, 0.0425], ["As", 0.8904, 0.632, 0.0396], ["Al", 0.021, 0.2512, 0.0048], ["Ga", 0.238, 0.0293, 0.9909], ["Al", 0.0469, 0.7046, 0.9882], ["Ga", 0.2259, 0.5393, 0.9851], ["Al", 0.5638, 0.2307, 0.0014], ["Ga", 0.7766, 0.0188, 0.9904], ["Al", 0.4963, 0.7883, 0.002], ["Ga", 0.7713, 0.4834, 0.0089], ["N", 0.3399, 0.0445, 0.78], ["N", 0.3127, 0.4464, 0.9423], ["N", 0.7119, 0.2489, 0.9011], ["Si", 0.6694, 0.5368, 0.5903], ["Si", 0.5561, 0.6436, 0.5032], ["N", 0.8431, 0.2426, 0.544], ["N", 0.073, 0.4681, 0.8203], ["Si", 0.7183, 0.2579, 0.5708], ["Si", 0.1103, 0.3378, 0.799], ["Si", 0.3052, 0.4174, 0.586], ["Si", 0.6172, 0.6366, 0.6793], ["Si", 0.2552, 0.4154, 0.8942], ["Si", 0.4266, 0.6242, 0.618], ["Si", 0.0132, 0.139, 0.7617], ["N", 0.63, 0.0156, 0.5354], ["N", 0.9347, 0.8063, 0.544], ["Si", 0.8406, 0.2723, 0.7751], ["N", 0.4019, 0.1833, 0.6536], ["Si", 0.3927, 0.3237, 0.9327], ["N", 0.2425, 0.0343, 0.6014], ["Si", 0.0944, 0.0338, 0.61], ["Si", 0.1239, 0.2937, 0.6287], ["Si", 0.9262, 0.1214, 0.5365], ["Si", 0.6652, 0.9826, 0.5849], ["Si", 0.2543, 0.7051, 0.7827], ["Si", 0.7722, 0.3449, 0.6881], ["Si", 0.996, 0.8442, 0.6673], ["N", 0.8471, 0.119, 0.7558], ["Si", 0.3478, 0.302, 0.8371], ["N", 0.9663, 0.7472, 0.9442], ["N", 0.2486, 0.2858, 0.599], ["Si", 0.333, 0.1638, 0.6093], ["N", 0.5393, 0.0329, 0.9182], ["Si", 0.4765, 0.2829, 0.69], ["N", 0.6398, 0.5833, 0.7799], ["N", 0.4531, 0.1711, 0.7244], ["N", 0.6462, 0.5978, 0.4616], ["Si", 0.8514, 0.0809, 0.7026], ["N", 0.4546, 0.2534, 0.809], ["N", 0.3383, 0.5005, 0.6265], ["N", 0.5068, 0.2615, 0.9516], ["Si", 0.3898, 0.0743, 0.6901], ["Si", 0.6111, 0.8946, 0.9282], ["Si", 0.7631, 0.5295, 0.7541], ["Si", 0.5693, 0.7104, 0.7608], ["Si", 0.0711, 0.4741, 0.5632], ["N", 0.3734, 0.9031, 0.5337], ["N", 0.9407, 0.242, 0.9499], ["Si", 0.7868, 0.2801, 0.9473], ["Si", 0.7596, 0.8373, 0.8549], ["Si", 0.8938, 0.4413, 0.6086], ["N", 0.8457, 0.0111, 0.5192], ["Si", 0.0161, 0.2701, 0.9034], ["N", 0.067, 0.1199, 0.9032], ["N", 0.7149, 0.0281, 0.6854], ["N", 0.8323, 0.2101, 0.6745], ["N", 0.1047, 0.7724, 0.6848], ["Si", 0.9266, 0.3162, 0.5079], ["N", 0.848, 0.4557, 0.6569], ["N", 0.3933, 0.7435, 0.6429], ["N", 0.113, 0.1335, 0.986], ["Si", 0.0404, 0.5344, 0.7679], ["N", 0.8521, 0.6092, 0.5098], ["Si", 0.1814, 0.7083, 0.7175], ["N", 0.4236, 0.5777, 0.4897], ["Si", 0.2982, 0.0172, 0.5556], ["Si", 0.7649, 0.7715, 0.6278], ["Si", 0.2855, 0.4702, 0.6731], ["N", 0.9231, 0.9886, 0.9598], ["N", 0.1641, 0.3764, 0.6698], ["Si", 0.6042, 0.1653, 0.9272], ["N", 0.8881, 0.5611, 0.7837], ["Si", 0.568, 0.2139, 0.4769], ["Si", 0.3539, 0.5612, 0.5355], ["N", 0.8825, 0.7334, 0.6592], ["N", 0.8385, 0.4062, 0.4758], ["N", 0.732, 0.8814, 0.9555], ["N", 0.3341, 0.2803, 0.8899], ["N", 0.4189, 0.666, 0.5671], ["N", 0.7802, 0.4166, 0.9622], ["Si", 0.9974, 0.7501, 0.8933], ["Si", 0.7341, 0.0907, 0.7998], ["Si", 0.6433, 0.5852, 0.8318], ["Si", 0.0993, 0.0965, 0.6891], ["N", 0.7868, 0.904, 0.602], ["Si", 0.2237, 0.0889, 0.8102], ["N", 0.9765, 0.9945, 0.6941], ["Si", 0.8857, 0.5843, 0.6838], ["N", 0.0513, 0.2127, 0.718], ["Si", 0.8544, 0.5901, 0.8336], ["N", 0.0915, 0.1513, 0.6421], ["Si", 0.9637, 0.5275, 0.4865], ["N", 0.2716, 0.9965, 0.9341], ["Si", 0.2419, 0.9677, 0.7486], ["Si", 0.3981, 0.5517, 0.7288], ["N", 0.7804, 0.8708, 0.4698], ["N", 0.5783, 0.7768, 0.5183], ["Si", 0.0763, 0.3748, 0.7117], ["N", 0.6844, 0.1356, 0.6042], ["N", 0.3715, 0.5958, 0.7779], ["N", 0.6838, 0.1301, 0.4599], ["N", 0.6409, 0.8423, 0.7419], ["N", 0.7569, 0.2336, 0.8166], ["Si", 0.6258, 0.9104, 0.6969], ["Si", 0.878, 0.6676, 0.5562], ["N", 0.1402, 0.1112, 0.4354], ["N", 0.5072, 0.6251, 0.8517], ["Si", 0.0112, 0.1004, 0.951], ["N", 0.9995, 0.0463, 0.5708], ["N", 0.9841, 0.2546, 0.7925], ["Si", 0.5094, 0.7824, 0.8549], ["N", 0.0276, 0.9473, 0.4727], ["N", 0.5251, 0.3576, 0.4728], ["N", 0.7542, 0.6645, 0.589], ["Si", 0.2536, 0.8381, 0.8591], ["N", 0.3174, 0.4577, 0.8489], ["Si", 0.4894, 0.848, 0.6416], ["N", 0.5145, 0.6443, 0.717], ["N", 0.7449, 0.592, 0.7066], ["Si", 0.7212, 0.0013, 0.4926], ["N", 0.2669, 0.818, 0.7484], ["N", 0.4158, 0.4234, 0.5525], ["N", 0.2302, 0.0509, 0.5106], ["N", 0.0531, 0.5909, 0.4555], ["N", 0.7834, 0.3743, 0.7409], ["Si", 0.4061, 0.9417, 0.9213], ["N", 0.4831, 0.8473, 0.9531], ["Si", 0.3732, 0.5851, 0.8296], ["N", 0.696, 0.1628, 0.9711], ["N", 0.117, 0.0379, 0.7753], ["N", 0.2725, 0.5908, 0.7031], ["N", 0.0107, 0.1884, 0.5011], ["N", 0.2167, 0.511, 0.5568], ["Si", 0.9306, 0.9119, 0.5823], ["N", 0.9658, 0.6115, 0.8694], ["N", 0.7413, 0.4744, 0.8462], ["N", 0.1084, 0.3954, 0.8998], ["N", 0.1273, 0.8367, 0.8881], ["Si", 0.3491, 0.9764, 0.4892], ["N", 0.4649, 0.0985, 0.4849], ["N", 0.3934, 0.8522, 0.8788], ["N", 0.7478, 0.4001, 0.5897], ["N", 0.8799, 0.85, 0.8849], ["N", 0.2408, 0.0338, 0.7011], ["N", 0.3651, 0.9059, 0.446], ["Si", 0.4806, 0.8096, 0.5536], ["N", 0.1357, 0.4092, 0.7555], ["N", 0.2754, 0.7107, 0.8326], ["Si", 0.53, 0.3914, 0.5239], ["Si", 0.1057, 0.0812, 0.4833], ["N", 0.4072, 0.1231, 0.5671], ["N", 0.6266, 0.2886, 0.6745], ["N", 0.9598, 0.5645, 0.5829], ["N", 0.9916, 0.5142, 0.7142], ["N", 0.7509, 0.6965, 0.8372], ["N", 0.5761, 0.5716, 0.6309], ["Si", 0.7701, 0.3256, 0.8594], ["N", 0.7451, 0.9449, 0.8167], ["N", 0.629, 0.5131, 0.5334], ["N", 0.6279, 0.8355, 0.8815], ["Si", 0.0163, 0.4654, 0.866], ["N", 0.9168, 0.3443, 0.8734], ["Si", 0.9108, 0.8886, 0.4984], ["N", 0.021, 0.4269, 0.5187], ["Si", 0.8712, 0.8661, 0.9369], ["Si", 0.5175, 0.1131, 0.5361], ["Si", 0.6191, 0.9166, 0.7863], ["N", 0.5939, 0.0645, 0.7816], ["Si", 0.163, 0.0021, 0.8957], ["N", 0.5307, 0.8054, 0.8034], ["Si", 0.6971, 0.1595, 0.656], ["N", 0.5401, 0.8934, 0.5953], ["N", 0.0255, 0.3653, 0.5988], ["Si", 0.4597, 0.1435, 0.7756], ["N", 0.4857, 0.9535, 0.6794], ["N", 0.2108, 0.2406, 0.8202], ["Si", 0.7437, 0.5174, 0.4938], ["N", 0.0276, 0.9012, 0.6213], ["N", 0.6411, 0.7878, 0.6612], ["N", 0.1243, 0.6587, 0.7638], ["N", 0.5949, 0.2521, 0.5346], ["N", 0.2264, 0.9948, 0.8499], ["N", 0.4073, 0.4154, 0.7018]]}, "structure_after_r2scan": {"lattice_angstrom": [[11.347, 0.0, 0.0], [0.0, 11.347, 0.0], [0.0, 0.0, 33.641]], "sites_fractional": [["Al", 0.0266, 0.9918, 0.4211], ["Ga", 0.2138, 0.2156, 0.4099], ["Al", 0.0096, 0.5336, 0.4112], ["Ga", 0.2998, 0.7984, 0.4171], ["Al", 0.4964, 0.0056, 0.4242], ["Ga", 0.7272, 0.2093, 0.4149], ["Al", 0.4878, 0.5034, 0.4456], ["Ga", 0.7108, 0.7414, 0.4359], ["As", 0.1197, 0.3789, 0.3772], ["As", 0.3836, 0.1324, 0.3781], ["As", 0.1319, 0.8627, 0.3773], ["As", 0.3844, 0.6181, 0.3876], ["As", 0.6185, 0.3762, 0.3853], ["As", 0.8803, 0.1076, 0.3804], ["As", 0.6146, 0.8692, 0.3835], ["As", 0.8514, 0.6386, 0.3809], ["Al", 0.9933, 0.246, 0.3368], ["Ga", 0.2519, 0.9998, 0.3367], ["Al", 0.9929, 0.7446, 0.3374], ["Ga", 0.2552, 0.5047, 0.3382], ["Al", 0.5068, 0.2583, 0.337], ["Ga", 0.7442, 0.9913, 0.3383], ["Al", 0.4978, 0.7448, 0.3389], ["Ga", 0.7454, 0.4952, 0.339], ["As", 0.1246, 0.125, 0.2951], ["As", 0.3754, 0.375, 0.2951], ["As", 0.1246, 0.625, 0.2951], ["As", 0.3754, 0.875, 0.2951], ["As", 0.6246, 0.125, 0.2951], ["As", 0.8754, 0.375, 0.2951], ["As", 0.6246, 0.625, 0.2951], ["As", 0.8754, 0.875, 0.2951], ["Al", 0.0, 0.0, 0.253], ["Ga", 0.25, 0.25, 0.253], ["Al", 0.0, 0.5, 0.253], ["Ga", 0.25, 0.75, 0.253], ["Al", 0.5, 0.0, 0.253], ["Ga", 0.75, 0.25, 0.253], ["Al", 0.5, 0.5, 0.253], ["Ga", 0.75, 0.75, 0.253], ["As", 0.1246, 0.375, 0.2108], ["As", 0.3754, 0.125, 0.2108], ["As", 0.1246, 0.875, 0.2108], ["As", 0.3754, 0.625, 0.2108], ["As", 0.6246, 0.375, 0.2108], ["As", 0.8754, 0.125, 0.2108], ["As", 0.6246, 0.875, 0.2108], ["As", 0.8754, 0.625, 0.2108], ["Al", 0.0, 0.25, 0.1687], ["Ga", 0.25, 0.0, 0.1687], ["Al", 0.0, 0.75, 0.1687], ["Ga", 0.25, 0.5, 0.1687], ["Al", 0.5, 0.25, 0.1687], ["Ga", 0.75, 0.0, 0.1687], ["Al", 0.5, 0.75, 0.1687], ["Ga", 0.75, 0.5, 0.1687], ["As", 0.1246, 0.125, 0.1265], ["As", 0.3754, 0.375, 0.1265], ["As", 0.1246, 0.625, 0.1265], ["As", 0.3754, 0.875, 0.1265], ["As", 0.6246, 0.125, 0.1265], ["As", 0.8754, 0.375, 0.1265], ["As", 0.6246, 0.625, 0.1265], ["As", 0.8754, 0.875, 0.1265], ["Al", 0.0037, 0.995, 0.0814], ["Ga", 0.253, 0.2501, 0.0807], ["Al", 0.0021, 0.5002, 0.0836], ["Ga", 0.2493, 0.7523, 0.0806], ["Al", 0.4979, 1.0, 0.084], ["Ga", 0.7499, 0.2502, 0.0873], ["Al", 0.4901, 0.51, 0.0838], ["Ga", 0.7511, 0.7515, 0.0838], ["As", 0.1351, 0.3921, 0.0392], ["As", 0.3822, 0.1208, 0.037], ["As", 0.1244, 0.8674, 0.0347], ["As", 0.3738, 0.6277, 0.035], ["As", 0.62, 0.3768, 0.0485], ["As", 0.8721, 0.1304, 0.046], ["As", 0.6341, 0.8865, 0.0433], ["As", 0.8855, 0.6319, 0.0402], ["Al", 0.0108, 0.2505, 0.006], ["Ga", 0.2254, 0.0272, 0.9917], ["Al", 0.0389, 0.7035, 0.9887], ["Ga", 0.2158, 0.5389, 0.986], ["Al", 0.5508, 0.2278, 0.0028], ["Ga", 0.7615, 0.0144, 0.9923], ["Al", 0.4886, 0.7853, 0.0029], ["Ga", 0.7673, 0.4827, 0.0102], ["N", 0.3184, 0.0413, 0.7808], ["N", 0.2983, 0.4439, 0.943], ["N", 0.6959, 0.2448, 0.903], ["Si", 0.6481, 0.5369, 0.592], ["Si", 0.5372, 0.6444, 0.5045], ["N", 0.8214, 0.241, 0.5453], ["N", 0.0517, 0.4638, 0.8217], ["Si", 0.6978, 0.2587, 0.5726], ["Si", 0.0903, 0.3337, 0.8004], ["Si", 0.2836, 0.4155, 0.5868], ["Si", 0.5952, 0.6341, 0.6812], ["Si", 0.2392, 0.4113, 0.8957], ["Si", 0.4046, 0.6218, 0.6193], ["Si", 0.9911, 0.1362, 0.7632], ["N", 0.6049, 0.0174, 0.5371], ["N", 0.9105, 0.8076, 0.545], ["Si", 0.8193, 0.2699, 0.7767], ["N", 0.3767, 0.1819, 0.6557], ["Si", 0.378, 0.3211, 0.9338], ["N", 0.2166, 0.0334, 0.6019], ["Si", 0.069, 0.0336, 0.6107], ["Si", 0.1014, 0.293, 0.6299], ["Si", 0.9019, 0.119, 0.5367], ["Si", 0.6405, 0.9826, 0.5866], ["Si", 0.2325, 0.7018, 0.7841], ["Si", 0.7487, 0.3438, 0.6896], ["Si", 0.9708, 0.8443, 0.669], ["N", 0.8256, 0.1168, 0.7571], ["Si", 0.3274, 0.2982, 0.8382], ["N", 0.9524, 0.7454, 0.9457], ["N", 0.2251, 0.2844, 0.5998], ["Si", 0.3075, 0.1619, 0.6114], ["N", 0.5222, 0.0299, 0.919], ["Si", 0.4531, 0.2797, 0.6915], ["N", 0.6191, 0.5798, 0.7816], ["N", 0.4315, 0.1677, 0.7259], ["N", 0.6271, 0.5972, 0.4625], ["Si", 0.8289, 0.08, 0.7041], ["N", 0.4338, 0.2507, 0.8096], ["N", 0.3167, 0.4978, 0.6277], ["N", 0.4901, 0.2573, 0.9534], ["Si", 0.3672, 0.0713, 0.6916], ["Si", 0.5944, 0.892, 0.9291], ["Si", 0.7418, 0.5261, 0.7558], ["Si", 0.5502, 0.7075, 0.7623], ["Si", 0.0495, 0.4744, 0.5649], ["N", 0.3549, 0.9049, 0.5341], ["N", 0.9256, 0.2388, 0.9519], ["Si", 0.7717, 0.2743, 0.949], ["Si", 0.7412, 0.8334, 0.8562], ["Si", 0.8718, 0.4427, 0.6101], ["N", 0.8201, 0.0127, 0.5173], ["Si", 0.9992, 0.2658, 0.9051], ["N", 0.0495, 0.1158, 0.9047], ["N", 0.693, 0.0262, 0.6868], ["N", 0.809, 0.2088, 0.6761], ["N", 0.0773, 0.7659, 0.6862], ["Si", 0.9053, 0.3152, 0.5096], ["N", 0.8238, 0.4551, 0.6583], ["N", 0.3703, 0.7411, 0.6446], ["N", 0.1008, 0.1321, 0.9871], ["Si", 0.0187, 0.5308, 0.7692], ["N", 0.8312, 0.6096, 0.5108], ["Si", 0.1595, 0.7061, 0.7187], ["N", 0.4038, 0.5803, 0.4908], ["Si", 0.2777, 0.0164, 0.5568], ["Si", 0.7415, 0.7708, 0.629], ["Si", 0.2637, 0.4671, 0.6743], ["N", 0.9091, 0.9844, 0.9619], ["N", 0.1421, 0.3738, 0.6713], ["Si", 0.5875, 0.1614, 0.9288], ["N", 0.868, 0.5572, 0.7851], ["Si", 0.5371, 0.2127, 0.477], ["Si", 0.3327, 0.5617, 0.5366], ["N", 0.8586, 0.7331, 0.6607], ["N", 0.8176, 0.4062, 0.4778], ["N", 0.716, 0.8809, 0.956], ["N", 0.3199, 0.2774, 0.8909], ["N", 0.3973, 0.6669, 0.5684], ["N", 0.7633, 0.4129, 0.9637], ["Si", 0.9798, 0.7467, 0.8947], ["Si", 0.7132, 0.0874, 0.8013], ["Si", 0.6244, 0.5813, 0.8334], ["Si", 0.0767, 0.0944, 0.6902], ["N", 0.7626, 0.9033, 0.603], ["Si", 0.2033, 0.0849, 0.8116], ["N", 0.9538, 0.9922, 0.6955], ["Si", 0.8632, 0.5826, 0.6854], ["N", 0.0291, 0.2097, 0.7194], ["Si", 0.8362, 0.5857, 0.8354], ["N", 0.067, 0.1505, 0.643], ["Si", 0.9425, 0.5253, 0.4881], ["N", 0.2544, 0.9925, 0.9352], ["Si", 0.2191, 0.9661, 0.7497], ["Si", 0.3761, 0.5496, 0.7301], ["N", 0.7591, 0.8634, 0.471], ["N", 0.5594, 0.7778, 0.5199], ["Si", 0.0543, 0.3715, 0.713], ["N", 0.6615, 0.1353, 0.6056], ["N", 0.3478, 0.5921, 0.7791], ["N", 0.6335, 0.1098, 0.4542], ["N", 0.6199, 0.8399, 0.7433], ["N", 0.7374, 0.2296, 0.8186], ["Si", 0.6038, 0.9089, 0.6986], ["Si", 0.8555, 0.6681, 0.5572], ["N", 0.1273, 0.1102, 0.4367], ["N", 0.4876, 0.6206, 0.8529], ["Si", 0.9964, 0.0968, 0.953], ["N", 0.9742, 0.0431, 0.5712], ["N", 0.9632, 0.2523, 0.7938], ["Si", 0.4907, 0.7778, 0.8565], ["N", 0.0074, 0.948, 0.4732], ["N", 0.5054, 0.3591, 0.4736], ["N", 0.732, 0.6644, 0.5902], ["Si", 0.2359, 0.8345, 0.8606], ["N", 0.2967, 0.454, 0.8497], ["Si", 0.4687, 0.8449, 0.6433], ["N", 0.4927, 0.642, 0.7187], ["N", 0.7235, 0.5915, 0.7085], ["Si", 0.6915, 0.9873, 0.4948], ["N", 0.2422, 0.8152, 0.7493], ["N", 0.3949, 0.4242, 0.5532], ["N", 0.2103, 0.0492, 0.5116], ["N", 0.0348, 0.5883, 0.458], ["N", 0.7611, 0.3718, 0.7423], ["Si", 0.3893, 0.9381, 0.9226], ["N", 0.4675, 0.8454, 0.9547], ["Si", 0.3532, 0.5818, 0.8308], ["N", 0.6809, 0.1593, 0.9727], ["N", 0.0961, 0.036, 0.7766], ["N", 0.2507, 0.5897, 0.7038], ["N", 0.9885, 0.1871, 0.5018], ["N", 0.1959, 0.5105, 0.5577], ["Si", 0.9067, 0.9101, 0.5838], ["N", 0.9479, 0.6072, 0.8713], ["N", 0.7236, 0.4704, 0.8479], ["N", 0.0923, 0.3902, 0.901], ["N", 0.1088, 0.834, 0.8893], ["Si", 0.338, 0.9859, 0.4899], ["N", 0.433, 0.1148, 0.4918], ["N", 0.375, 0.8472, 0.8805], ["N", 0.7268, 0.4012, 0.5906], ["N", 0.8617, 0.8447, 0.8865], ["N", 0.2177, 0.0316, 0.7023], ["N", 0.373, 0.9191, 0.4465], ["Si", 0.4591, 0.8107, 0.5547], ["N", 0.1137, 0.4062, 0.7568], ["N", 0.2557, 0.708, 0.8337], ["Si", 0.5105, 0.3925, 0.525], ["Si", 0.087, 0.082, 0.4845], ["N", 0.387, 0.1202, 0.5713], ["N", 0.6026, 0.2867, 0.676], ["N", 0.9377, 0.5654, 0.5838], ["N", 0.9698, 0.5119, 0.7153], ["N", 0.7329, 0.692, 0.8387], ["N", 0.5539, 0.5703, 0.6324], ["Si", 0.7525, 0.3216, 0.8613], ["N", 0.725, 0.9421, 0.8184], ["N", 0.6086, 0.5144, 0.5341], ["N", 0.6099, 0.8309, 0.8827], ["Si", 0.9987, 0.4613, 0.868], ["N", 0.8991, 0.3399, 0.8755], ["Si", 0.8901, 0.889, 0.4988], ["N", 0.0002, 0.4251, 0.5205], ["Si", 0.8556, 0.8632, 0.9383], ["Si", 0.4954, 0.1208, 0.5396], ["Si", 0.5988, 0.9129, 0.788], ["N", 0.5729, 0.0612, 0.7832], ["Si", 0.1453, 0.9977, 0.8971], ["N", 0.5111, 0.8015, 0.8049], ["Si", 0.6738, 0.1579, 0.6577], ["N", 0.5173, 0.891, 0.5969], ["N", 0.0035, 0.3674, 0.6007], ["Si", 0.4389, 0.1394, 0.7768], ["N", 0.4635, 0.9508, 0.6809], ["N", 0.1911, 0.2365, 0.8215], ["Si", 0.7235, 0.5172, 0.4951], ["N", 0.0029, 0.9013, 0.6231], ["N", 0.6174, 0.7856, 0.6627], ["N", 0.1025, 0.656, 0.7648], ["N", 0.576, 0.2551, 0.5365], ["N", 0.2083, 0.9905, 0.8511], ["N", 0.3842, 0.4132, 0.7033]]}, "definitions": "The barrier for holes is the channel's valence edge less the insulator's, and that for electrons is the insulator's conduction edge less the channel's. By our own rule, the glass's valence edge passes over one filled level for every 20 anions, which in oxides usually puts it 0.2 to 0.7 eV under the highest, and with nitrogen can put it further. Its conduction edge passes over up to as many empty levels that are spread over fewer than ten atoms.", "notes_on_the_results": {"why_null": "Most of this design's stacks have no gap, so charge can cross their interfaces and pin the line-up. The mean barriers are left null, as are those of each stack with no gap."}, "run_times": ["r²SCAN and HSE06 on the channel's crystal in our DFT code (8 atoms): 41 s on 16 vCPUs (AMD EPYC).", "melt, quench and vibrations of the glass with PET-MAD, 6 runs (133 atoms): 1,193 to 2,616 s each on 4 vCPUs (AMD EPYC, Intel Xeon).", "r²SCAN relaxation of the glass in our DFT code, 4 runs (133 atoms): 79 to 290 s each on 16 vCPUs (AMD EPYC, Intel Xeon).", "levels of the glass in our DFT code, once with HSE06 and twice with dielectric-dependent PBE0, 4 runs (133 atoms): 159 to 554 s each on 16 vCPUs (AMD EPYC).", "r²SCAN relaxation of the glass in our DFT code, with no result, 2 runs: 426 to 489 s each on 16 vCPUs (AMD EPYC, Intel Xeon).", "melt and quench of the insulator on the channel with PET-MAD, 10 runs (271 atoms): 537 to 2,436 s each on 16 vCPUs (AMD EPYC, Intel Xeon).", "r²SCAN relaxation of the stack in our DFT code, 10 runs (271 atoms): 208 to 810 s each on 16 vCPUs (Intel Xeon)."]}